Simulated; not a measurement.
{"formula": "Ni0.746Co0.254", "space_group": "Fm-3m", "property": "random alloy", "of": {"alloy": "Ni1-xCox", "x": 0.254}, "method": {"name": "r²SCAN on a special quasirandom cell of 63 atoms, at 0 K and without the entropy of mixing", "program": "The DFT code, and icet 4.0 for the arrangement", "known_error": "In our tests on eight alloys of two metals, the mixing energy missed the measured or fitted one by 17 meV per atom on average, and by 48 in Cu–Au; but only one of those (Fe–V) had Cr, Fe or Co, and in other tests the formation energies of several compounds of these metals were 100 to 200 meV per atom off."}, "notes": ["The cell's spins were started in the ferromagnetic order that was found for Ni, but any on Co as they lie in Co. No other start was tried, so a lower state may exist, and a real alloy's spins may be disordered. The mixing energy is taken from each end member's own lowest state, which for Co is ferromagnetic.", "In our tests on metals, r²SCAN made strong magnets' moments 14% too large on average, and gave moments to many that have no magnetic order, which can also shift a mixing energy.", "The distances are means over each shared site's 12 nearest atoms.", "Our list of phases has no other structure of this formula, so none was compared.", "r²SCAN puts the magnetic metals Cr, Fe and Co too low in energy beside many of their compounds, so one that has been made can seem unstable, most of all where that element is among its competing phases. In our tests, the formation energies of CoSb, Co₂P, Zr₂Co, HfCo₂, FeGe, FeSi and Cr₃Si lay about 0.1 to 0.2 eV per atom above measured ones, but those of Pt's alloys with Cr or Fe (CrPt₃, FePt, FePt₃ and Fe₃Pt) lay about as far below."], "structure": {"cell": {"a": 3.482}, "sites": [[{"Ni": 0.746, "Co": 0.254}, "4a", 0, 0, 0]], "relaxed_in": "r²SCAN", "starting_structure": "one between the relaxed Ni and Co, both begun in the structure of Ni, which is a measured one from the Crystallography Open Database"}, "values": {"mixing_energy_meV_per_atom": 1.2, "interaction_parameter_eV_per_shared_site": 0.006, "formation_energy_eV_per_atom": 0.001, "net_spin_moment_μB_per_atom": 1.01, "mean_sizes_of_spin_moments_in_atomic_spheres_μB": {"Ni": 0.79, "Co": 2.0}, "density_g_per_cm3": 9.24, "volume_Å3_per_atom": 10.55, "volume_above_vegards_law_percent": -0.4, "mean_nearest_neighbour_distances_Å": {"Ni–Ni": 2.46, "Ni–Co": 2.47, "Co–Co": 2.44}}, "ground_state": {"method": "r²SCAN", "program": "dft", "energy_above_hull_meV_per_atom": 14}, "notes_on_the_results": {"notes": ["Among measured and predicted phases the hull is of CoNi8 (I4/mmm) and CoNi (Pmma), and lies 13 meV per atom below the end members in this structure, from which the mixing energy is taken.", "The mixing energy takes the end members on the cell's own k-points, and would be 1.3 meV per atom with them on their usual meshes. In our tests on small cells of metals, the k-points left errors of up to 4 meV per atom in the mixing energy.", "The structure is the supercell's average, in Ni's symmetry, and the atoms lie up to 0.04 Å from its sites. A learned potential took the relaxation's first steps, and DFT finished it.", "The formation energy is relative to ferromagnetic fcc Ni and ferromagnetic fcc Co (lower in r²SCAN than its usual form)."]}, "run_times": {"this_property": ["r²SCAN single point, 24 runs: from 1 s (1 atom, 9×9×9 k-mesh, spin-polarised) to 1.9 min (1 atom, 9,450 k-points, spin-polarised) on 4 vCPUs, summing to 5.5 min.", "r²SCAN single point (63 atoms, 150 k-points, spin-polarised): 2.5 h on 32 vCPUs (AMD EPYC).", "r²SCAN relaxation, 8 runs (spin-polarised): from 11 s (1 atom, 20×20×20 k-mesh, 6 steps) to 29 s (2 atoms, 4,000 k-points, 8 steps) on 4 vCPUs, summing to 2.5 min.", "r²SCAN relaxation, 4 runs (spin-polarised, 5 steps): from 22 s (2 atoms, 10,976 k-points) to 7.3 h (63 atoms, 80 k-points) on 16 vCPUs, summing to 7.3 h.", "r²SCAN single point with band energies, 2 runs (1 atom, 27×27×27 k-mesh, spin-polarised): 10 s (bands at 572 k-points) and 24 s (bands at 515 k-points) on 4 vCPUs (Intel Xeon).", "The learned potential PET-OMat, first guess at the structure, which DFT may not use (1 atom): 10 s on 4 vCPUs (Intel Xeon).", "The learned potential PET-OMat, relaxations of the shaken end members, with the choice of their supercell (63 atoms): 34 s on 4 vCPUs (Intel Xeon).", "icet and the learned potential PET-OMat, search for a special quasirandom structure, and its relaxation to start DFT from (63 atoms): 24 s on 4 vCPUs (Intel Xeon).", "Together these used 198 vCPU-hours.", "Its runs, timed or not, include those on its pure end members."]}}